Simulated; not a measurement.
{"step": "CH2C(CH2)NH2* → CH2C(CH2)NH* + H*", "face": "CoSi₂(111)", "about": "Part of a network of reactions for the thermal atomic layer deposition of CoSi2 on itself. The slab was cut from the crystal at rev-vdW-DF2's lattice (a = 5.349 Å), and is 10.7 Å thick, with its lowest 50% of atoms held and Si outermost. In rev-vdW-DF2 it had the lowest surface energy of 18 endings of 9 low-index faces that aren't polar, each in its smallest cell, at chemical potentials midway between those of the film's equilibria with its two neighbouring solids. In rev-vdW-DF2's tests of this slab with Cl, CO and an adatom, a finer k-mesh than the energies' moved an energy of adsorption by up to 0.02 eV (1.6%), a wider cell (where the site was the same) by 0.01 eV (1.2%), and more held layers by 0.09 eV (7.5%), where the percentages are of those energies' mean size.", "method": "Plane-wave PAW DFT in our DFT code. rev-vdW-DF2 made the structures and vibrations, from starts that learned potentials proposed, and r²SCAN+rVV10, optB88-vdW and RPBE are single points on those structures. optB88-vdW is close kin to rev-vdW-DF2, so their agreement shows little, and RPBE has no dispersion, so it binds large fragments too weakly. A star marks what is adsorbed. Each fragment is alone in its cell on a clean face, where a film that grows is crowded and rough. Energies are electronic, with no zero-point energy unless they say so. The slab is Co36Si72, with its lowest 54 atoms held, in a cell of 1.12 nm² by 27.5 Å, with a dipole correction. Its k-mesh is 2×2 shifted for structures and 3×3 shifted for energies, which are extrapolated from a Gaussian smearing of 0.2 eV. Each energy had a search for lower electronic states. rev-vdW-DF2's also tested for a magnet, and the other methods have spin only where it found one. Wavenumbers are with the slab held still, so by the reduced mass the stretch of a bond to one of its atoms is too low, by up to about half where that atom is much the lighter. Reactants and products are each at their lowest found, and apart, from runs that aren't among those timed here. Atoms count as bonded within 1.22 times the sum of their covalent radii plus 0.1 Å, and hollows of different stacking aren't told apart.", "search": "The learned potential PET-MAD began 18 scans and 40 guesses with the bonds half made, and refined the lowest, which it also tried at 24 other places. Another learned potential climbed from 32 copies of the lowest tops. DFT tried 2 of the lowest paths, and a lower one may exist. Moves between sites and conformers are taken to be faster than the step. One calculator jumped between all these structures, which is the likely cause of any warning on its trajectory's energy.", "known_errors": ["Against 15 barriers of small molecules on Ru, Rh, Ir and NiAl, derived from measurements (three are those of functionals that match molecular beams, one of them RPBE), the mean absolute error was 0.41 eV (46% of the mean size) in rev-vdW-DF2, 0.50 (55%) in r²SCAN+rVV10, 0.35 (39%) in optB88-vdW and 0.16 (18%) in RPBE. On average rev-vdW-DF2 put the 7 from the gas 0.56 eV (77%) too low, the 5 splittings on the surface 0.29 eV (31%) too low and the 3 recombinations 0.28 eV (22%) too high. In rev-vdW-DF2, 29 differences between them of over 0.2 eV (0.87 on average) were 58% off, and 86% had the right sign. So rev-vdW-DF2 missed our pass mark (0.2 eV and 25%, with differences under 50% off and 85% right in sign). RPBE met it. Trends between faces are barely tested. No measured case had a halogen, a precursor or a large ligand, or was on Mo or a silicide.", "A random 162 steps were searched again on PET-MAD alone, about three times as hard and from another seed. In rev-vdW-DF2 its top was over 0.1 eV lower (about 14% of a typical barrier) in 24, and that much higher in 11. Only 10 of the lower ones were converged saddles that lead to the products, and those were at most 0.5 eV lower.", "As a test of the program alone, VASP made r²SCAN+rVV10 single points on the same structures for 1099 steps of smaller fragments without spin. Its barriers differed from our DFT code's by a mean 0.004 eV (0.6% of their mean size), and by at most 0.03."], "outcome": "The top is a saddle that was converged on DFT's forces, with a negative curvature along its mode. DFT relaxations from its two sides gave the structures before and after it. Those could stop at 0.05 eV/Å, so either may be a shelf and no true minimum.", "top_above_the_reactants_eV": {"rev-vdW-DF2": 0.92, "r²SCAN+rVV10": 0.95, "optB88-vdW": 0.95, "RPBE": 0.99, "range": "0.07 eV, 7% of their mean size (0.03 eV without RPBE)"}, "reaction_energy_eV": {"rev-vdW-DF2": -0.13, "r²SCAN+rVV10": -0.22, "optB88-vdW": -0.12, "RPBE": -0.02, "range": "0.20 eV, 163% of their mean size (0.10 eV without RPBE)", "signs": "too near zero to tell"}, "rates": {"about": "By transition-state theory, at kT/h over the highest in free energy of the top and the two sides, with no tunnelling, diffusion or count of equivalent paths. Where two fragments meet, a constant is per site, and is to be multiplied by both coverages. The adsorbate's atoms vibrate harmonically on a rigid slab, with imaginary modes and those under 50 cm⁻¹ raised to that, which understates the entropy of what is loosely bound.", "°C": [200, 300, 400], "forward": {"rev-vdW-DF2_zero_point_change_to_the_top_eV": -0.21, "rev-vdW-DF2_prefactor_over_the_top_at_300_°C_per_s": "3.7e+12", "log10_rate_constant_per_s": {"rev-vdW-DF2": [5.0, 6.4, 7.3], "r²SCAN+rVV10": [4.7, 6.1, 7.1], "optB88-vdW": [4.6, 6.0, 7.1], "RPBE": [4.2, 5.7, 6.8], "range": [0.8, 0.7, 0.5], "range_without_RPBE": [0.4, 0.4, 0.2]}}, "backward": {"rev-vdW-DF2_zero_point_change_to_the_top_eV": -0.07, "rev-vdW-DF2_prefactor_over_the_top_at_300_°C_per_s": "6.8e+12", "log10_rate_constant_per_s": {"rev-vdW-DF2": [2.4, 4.2, 5.6], "r²SCAN+rVV10": [1.1, 3.2, 4.6], "optB88-vdW": [2.0, 4.0, 5.3], "RPBE": [2.7, 4.5, 5.8], "range": [1.6, 1.3, 1.2], "range_without_RPBE": [1.3, 1.0, 1.0]}}}, "in_rev-vdW-DF2": {"apart": {"CH2C(CH2)NH2*": "C to 1 Si (×2)", "CH2C(CH2)NH*": "C to 1 Si; N to 1 Co and 1 Si", "H*": "H to 1 Co and 1 Si"}, "along_the_path": {"before": {"eV_against_the_top_on_the_structures_mesh": -0.93, "parting_N8–H9_Å": 1.02, "bonded": "C to 1 Si (×2)"}, "top": {"eV_against_the_top_on_the_structures_mesh": 0.0, "parting_N8–H9_Å": 1.5, "bonded": "C to 1 Si (×2); H to 1 Co"}, "after": {"eV_against_the_top_on_the_structures_mesh": -0.88, "parting_N8–H9_Å": 2.97, "bonded": "C to 1 Si (×2); N to 1 Si; H to 1 Co and 1 Si"}}, "at_the_top": {"bonds_to_the_slab_Å": {"C1–Si(s)": [1.99], "C5–Si(s)": [1.97], "H9–Co(s)": [1.84]}, "own_bonds_Å": {"C1–C4": 1.49, "C4–C5": 1.48, "C4–N8": 1.31}, "bader_charge_e": -1.03, "bader_charges_e": {"C1": -0.54, "C4": 0.58, "C5": -0.55, "N8": -1.07}, "work_function_eV": {"clean": 5.15, "with_it": 4.62}, "d_band_centre_of_the_bonded_atoms_when_clean_eV": -1.26, "largest_move_of_a_slab_atom_Å": 0.19, "wavenumbers_cm-1": "1173i 119 140 153 259 381 420 446 489 680 709 724 761 837 878 926 989 1023 1050 1088 1125 1321 1392 1401 1500 2951 2969 3014 3035 3314", "structure_Å": "C1 0.00 0.00 1.96; H2 -0.74 -0.58 2.52; H3 -0.06 1.06 2.24; C4 1.37 -0.57 2.11; C5 2.59 0.24 1.88; H6 2.45 1.32 2.01; H7 3.42 -0.12 2.50; N8 1.60 -1.85 2.28; H9 2.38 -2.32 1.09; H10 0.74 -2.41 2.35; Si(s) -0.58 -0.10 0.05; Si(s) 3.15 -0.05 0.02; Co(s) 3.14 -2.28 -0.59"}}, "run_times": ["a search for a fragment's poses with the learned potential PET-MAD (118 atoms): 697 s on 16 vCPUs (AMD EPYC).", "a search for a step's saddles with the learned potential PET-MAD (118 atoms): 586 s on 16 vCPUs (AMD EPYC).", "rev-vdW-DF2 search for a saddle and its ends in our DFT code, with the learned potential PET-MAD choosing the steps (118 atoms): 1,133 s on 16 vCPUs (AMD EPYC).", "rev-vdW-DF2 relaxation of a slab in our DFT code (108 atoms): 32 s on 16 vCPUs (AMD EPYC).", "rev-vdW-DF2 single point on a slab in our DFT code, with a search for lower electronic states, 3 runs (108 to 118 atoms): 19 to 316 s each on 16 vCPUs (AMD EPYC).", "r²SCAN+rVV10 single point on a slab in our DFT code, with a search for lower electronic states, 2 runs (108 to 118 atoms): 115 to 231 s each on 16 vCPUs (AMD EPYC).", "optB88-vdW single point on a slab in our DFT code, with a search for lower electronic states, 2 runs (108 to 118 atoms): 45 to 55 s each on 16 vCPUs (AMD EPYC).", "RPBE single point on a slab in our DFT code, with a search for lower electronic states, 2 runs (108 to 118 atoms): 34 to 49 s each on 16 vCPUs (AMD EPYC).", "searches for saddles and their ends with a learned potential, and not DFT (118 atoms): 20 s on one shared H100.", "rev-vdW-DF2 force constants of an adsorbate by finite differences in our DFT code, 2 runs (118 atoms): 473 to 494 s each on 16 vCPUs (AMD EPYC)."]}